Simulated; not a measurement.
{"formula": "La2MgTiO6", "space_group": "P2_1/c", "property": "relaxed structure and ground state", "method": {"name": "r²SCAN", "program": "VASP 6.6.1", "in_general": "The crystal is relaxed with density functional theory in VASP, a plane-wave PAW code, using r²SCAN, a meta-GGA functional, with spin. DFT starts from a learned potential's guess (PET-MAD or PET-OMat) where that lies near the starting structure, and from the starting structure too where the guess goes far. A few collinear magnetic orders are tried wherever a moment survives, and the relaxation keeps the starting symmetry unless such an order lowers it. All this is at 0 K, for perfectly ordered crystals, without zero-point energy, spin–orbit coupling, a Hubbard U or long-range dispersion forces. VASP gives the energies, forces and stresses, and our own optimiser moves the atoms and the cell, with the stress corrected for the finite cutoff."}, "structure": {"cell": {"a": 5.556, "b": 5.584, "c": 9.62, "beta": 125.19}, "sites": [["La", "4e", 0.2561, 0.032, 0.7494], ["Mg", "2a", 0, 0, 0], ["Ti", "2d", 0.5, 0, 0.5], ["O", "4e", 0.1793, 0.0171, 0.2569], ["O", "4e", 0.2633, 0.7086, 0.0403], ["O", "4e", 0.3339, 0.221, 0.042]], "relaxed_in": "r²SCAN", "starting_structure": "a measured one from the Crystallography Open Database", "before_relaxation": {"space_group": "P2_1/c", "cell": {"a": 5.547, "b": 5.562, "c": 9.603, "beta": 125.24}, "sites": [["La", "4e", 0.2562, 0.0296, 0.7504], ["Mg", "2a", 0, 0, 0], ["Ti", "2d", 0.5, 0, 0.5], ["O", "4e", 0.1819, 0.0136, 0.2556], ["O", "4e", 0.2623, 0.7013, 0.0328], ["O", "4e", 0.3345, 0.2379, 0.0552]]}}, "values": {"volume_Å3_per_atom": 12.19, "density_g_per_cm3": 6.07, "formation_energy_eV_per_atom": -3.585, "cohesive_energy_eV_per_atom": 6.69, "band_gap_eV": 3.68, "least_direct_gap_eV": 3.68, "magnetic_order": "none"}, "measured": ["Measured at an unlisted temperature: a = 5.547 Å, b = 5.562 Å, c = 9.603 Å and β = 125.24° (Lee et al., Journal of Materials Science. Letters 19, 131, 2000; COD 1521493). The relaxed volume is 0.8% larger. In the measured cell, the relaxed fractional coordinates put every atom within 0.16 Å of its measured place."], "notes_on_the_results": {"notes": ["Relaxed La₂MgTiO₆: space group P2_1/c, 20 atoms in the primitive cell, 12.19 Å³ per atom, 6.07 g/cm³", "Neighbours: La has 10 O at 2.40 to 3.18 Å [2 more O at 3.31 to 3.32 Å]. Mg has 6 O (2 at 2.06 and 4 at 2.07 Å) [MgO₆ octahedron]. Ti has 6 O (4 at 1.96 and 2 at 1.97 Å) [TiO₆ octahedron]. O1 has 1 Ti at 1.96 Å, 1 Mg at 2.07 Å and 4 La (2 at 2.40 to 2.56 and 2 at 3.10 to 3.18 Å). O2 has 1 Ti at 1.96 Å, 1 Mg at 2.07 Å and 3 La (1 at 2.44, 1 at 2.66 and 1 at 2.79 Å). O3 has 1 Ti at 1.97 Å, 1 Mg at 2.06 Å and 3 La (1 at 2.44, 1 at 2.66 and 1 at 2.80 Å). The shortest La–Mg distance is 3.27 Å, La–Ti 3.27 Å, La–La 3.89 Å and Mg–Ti 3.93 Å.", "Formation energy: −3.585 eV per atom, from double hcp La (space group P6_3/mmc), hcp Mg (space group P6_3/mmc), ω-Ti (space group P6/mmm, lower in r²SCAN than its usual form) and O₂ molecules.", "Magnetism: no moments survive from a start with parallel spins.", "Band gap (r²SCAN): 3.68 eV, direct, at Γ."]}, "run_times": {"this_calculation": ["VASP, r²SCAN single point (20 atoms, 24 k-points, spin-polarised, light settings): 36 min on 4 vCPUs (Intel Xeon).", "VASP, r²SCAN single point (20 atoms, 90 k-points): 7.9 min on 16 vCPUs (AMD EPYC).", "The learned potential PET-OMat, finite-difference Hessian to precondition DFT's relaxation (20 atoms): 9 s on 4 vCPUs (AMD EPYC).", "VASP, r²SCAN relaxation (20 atoms, 24 k-points, 3 steps): 12 min on 16 vCPUs (AMD EPYC).", "VASP, r²SCAN single point with band energies (20 atoms, 36 k-points, bands at 96 k-points): 28 min on 16 vCPUs (AMD EPYC).", "Together these used 15 vCPU-hours."]}}